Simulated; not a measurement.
{"formula": "BaGaSnH", "space_group": "P3m1", "property": "point defect", "of": {"defect": "La on Ba's site"}, "method": {"name": "r²SCAN supercell at one k-point, searched from several starting structures in PBEsol, corrected for its size, and set against HSE06's band edges", "program": "VASP 6.6.1, with our DFT code for the band edges and the permittivity, and pydefect 0.10.1 for the correction"}, "notes": ["Only the nearest neighbours are listed, so longer bonds may be left out.", "The remaining notes are on the crystal's structure and ground state.", "With spin–orbit coupling a gap in r²SCAN is usually too narrow, so it needn't be nearer the real one than the gap without."], "caution": "Some of these results are doubtful; see the notes after them.", "structure": {"cell": {"a": 4.561, "c": 5.387}, "sites": [["Ba", "1a", 0, 0, 0], ["Ga", "1b", "1/3", "2/3", 0.4172], ["Sn", "1c", "2/3", "1/3", 0.5419], ["H", "1b", "1/3", "2/3", 0.0985]], "relaxed_in": "r²SCAN", "starting_structure": "a calculated one from the Materials Project"}, "values": {"host_band_gap_eV": 0.82, "stable_charges": [1, 0], "transition_levels": [{"charges": "+1/0", "above_valence_band_eV": 0.82, "below_conduction_band_eV": 0.0, "kind": "shallow donor"}], "formation_energy_with_fermi_level_at_valence_band_top_eV": {"+1": 0.21, "0": 1.03}, "formation_energy_with_fermi_level_in_mid_gap_eV": 0.62, "growth_for_these_energies": {"chemical_potentials_from_elements_at_0_K_eV": {"La": -1.8, "Ba": -1.3}, "in_equilibrium_with": ["solid BaSn₂ from the Materials Project", "solid LaGa₂ from the Materials Project", "solid BaGaSn (structure by analogy)"]}}, "ground_state": {"method": "r²SCAN", "program": "our DFT code", "energy_above_hull_meV_per_atom": 0, "magnetic_order": "none"}, "notes_on_the_results": {"notes": ["Charges from +1 to −1 were calculated, in a supercell of 48 atoms whose images lie 10.6 Å apart. There, at one mean-value k-point, away from Γ, VASP relaxed ten defect structures with PBEsol, and then, with r²SCAN, the best at each charge that the defect held. A relaxation stops, often at its first step in the second functional, once it is predicted to gain under 4 meV more in the first or 8 meV in the second, and that gain is counted. One that runs out of steps may have up to 50 meV left. The size correction (after Kumagai and Oba) uses a static permittivity of 16 to 22 by axis. Across a direct gap of only 0.55 eV that permittivity may be too large, and so the correction too small.", "Aligned by the mean electrostatic potential, HSE06's valence-band top lies 0.12 eV below r²SCAN's, and its conduction-band bottom 0.20 eV above r²SCAN's, whose gap is 0.50 eV with the supercell's settings. These values leave out spin–orbit coupling, which narrows the ground state's gap by 0.13 eV. Unless it is said below, a deep level stays put while those edges move, so its depth changes by that edge's shift.", "The level (+1/0) is shallow: no deeper state of its electron was found by a search that began in PBEsol, and a hydrogen-like model with a calculated band mass of 0.074 free-electron masses binds it by under 0.01 eV.", "At a charge of +1, it has 3 H at 2.44 Å and 3 Sn at 3.62 Å, where Ba had 3 H at 2.69 Å and 3 Sn at 3.61 Å.", "By these energies the crystal can't form from H₂ at 1000 K and 1 bar (−0.71 eV for H), so the growth that needs the least of that gas is taken, whether or not it is the best.", "Where La has a partly filled d or f shell, its levels are less sure, since r²SCAN misplaces such a shell. At a charge of −1 the extra electrons spread widely from each of the search's usual starting structures that settled in PBEsol, whose conduction band lies too low. So four distorted starting structures were relaxed again at a k-point where that band lies 0.10 eV higher. None gave a settled structure with those electrons localised in the gap. A DX centre isn't ruled out.", "The remaining notes are on the crystal's structure and ground state.", "At its size, the gap in r²SCAN is typically 20 to 40% too narrow, by our tests, and can be under half the real one."], "on_the_method": {"known_error": "Twenty donors' levels were 0.15 eV from measured ones on average, but the seven deeper than 0.1 eV were 0.4 off and the worst 1.4; formation energies were 0.5 eV off for Schottky and Frenkel pairs, nearly all in halides, and a like calculation of neutral oxygen vacancies was 0.8 eV off."}}, "run_times": {"this_property": ["Our DFT code, r²SCAN single point (4 atoms, 5×5×5 k-mesh): 6 s on 4 vCPUs (Intel Xeon).", "Our DFT code, HSE06 single point (4 atoms, 144 k-points): 18 s on 16 vCPUs (Intel Xeon).", "Our DFT code, r²SCAN single point with band energies (4 atoms, 243 k-points, bands at 4 k-points): 8 s on 4 vCPUs (Intel Xeon).", "Our DFT code, r²SCAN DFPT Γ-point phonons, permittivity and Born charges with their ground state (4 atoms, 448 k-points, 1,183-point k-mesh for the density and further k-points of its own for the field's response): 34 s on 16 vCPUs (AMD EPYC).", "pydefect, finite-size charge corrections, 9 runs: 2 to 4 s each on 4 vCPUs (Intel Xeon), summing to 23 s.", "Its runs, timed or not, include those on the perfect crystal, and any on an element, but not those behind its hull of competing phases."]}}